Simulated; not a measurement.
{"formula": "LaMnFeP2", "space_group": "I-4m2", "property": "plasma frequency and Fermi velocity", "method": {"name": "r²SCAN", "program": "The DFT code and BoltzTraP2 26.3.1", "known_error": "In our tests on 28 metals, its plasma frequencies missed the measured ones by 13% in the median and were mostly too high, most of all in the magnets Fe and FeSn, at 1.7 and 2.6 times the measured."}, "notes": ["BoltzTraP2 interpolated the bands from 523 irreducible k-points. The sums over the Fermi surface are at 300 K, without spin–orbit coupling, averaged over magnetic domains. The plasma frequency is Drude's, unscreened. All electrons are taken to have one mean free path λ, which isn't calculated. Correlations that make electrons heavier are left out.", "These are the figures of the magnetic order that is given, and can change much with that order.", "The remaining notes are on the crystal's structure and ground state.", "r²SCAN puts the magnetic metals Cr, Fe and Co too low in energy beside many of their compounds, so one that has been made can seem unstable, most of all where that element is among its competing phases.", "r²SCAN can give a metal moments that are too large, or that the real one lacks, and can choose the wrong order."], "caution": "The crystal's structure or ground state is in some doubt; see the notes after the results.", "values": {"plasma_frequency_eV": 1.51, "rms_fermi_velocity_1e5_m_per_s": 2.0, "resistivity_times_mean_free_path_1e-16_ohm_m2": 45.6, "lowest_plasma_frequency_eV": 1.31, "highest_plasma_frequency_eV": 1.61, "resistivity_times_mean_free_path_along_best_axis_1e-16_ohm_m2": 42.3, "resistivity_times_mean_free_path_along_worst_axis_1e-16_ohm_m2": 54.2}, "structure": {"cell": {"a": 3.862, "c": 11.701}, "sites": [["La", "2a", 0, 0, 0], ["Mn", "2c", 0, 0.5, 0.25], ["Fe", "2d", 0, 0.5, 0.75], ["P", "4e", 0, 0, 0.3616]], "relaxed_in": "r²SCAN", "starting_structure": "a calculated one from the Open Quantum Materials Database"}, "ground_state": {"method": "r²SCAN", "program": "dft", "energy_above_hull_meV_per_atom": 88, "magnetic_order": "antiferromagnetic"}, "notes_on_the_results": {"notes": ["The plasma frequency is 1.61 eV in the ab plane and 1.31 along c, with a root mean square of 1.51. On their own k-mesh, these sums have 0.38 states per eV and atom at the Fermi level.", "The resistivity times λ is 42.3 × 10⁻¹⁶ Ω m² in the ab plane and 54.2 along c, with a harmonic mean of 45.6.", "The remaining notes are on the crystal's structure and ground state.", "In its magnetic order, a distortion strains the crystal by up to 0.8%, which is averaged out in the structure that is given."]}, "run_times": {"this_property": ["r²SCAN single point with band energies, 5 runs (10 atoms, 800 k-points, spin-polarised): from 30 s (bands at 83 k-points) to 69 s (bands at 320 k-points) on 16 vCPUs (AMD EPYC), summing to 4.2 min.", "BoltzTraP2, band interpolation and Boltzmann transport, 3 runs (10 atoms, 12 bands): from 4 s (195 irreducible k-points) to 6 s (523 irreducible k-points) on 4 vCPUs (AMD EPYC), summing to 16 s.", "Together these used 68 vCPU-minutes."]}}